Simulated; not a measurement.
{"title": "Si₃H₈(g) + H* → Si₂H₅* + SiH₄(g), at a surface Ge atom on H-covered Ge(110)", "sort": "exchange with a surface group", "process": "epitaxy on Ge from the vapour, or its doping, pretreatment or contamination", "equation": "Si₃H₈(g) + H* → Si₂H₅* + SiH₄(g)", "surface": "H-covered Ge(110): unreconstructed. Each dangling bond bears H. The site is a surface Ge atom. In the equation, * marks a group on the surface.", "molecules": ["trisilane"], "series": [{"series": "exchange with a surface group, as the reaction changes (crystal: Ge; face: (110); cover of the other sites: H; at a surface Ge atom)", "what_changes": "the reaction", "here": "Si₃H₈(g) + H* → Si₂H₅* + SiH₄(g)"}, {"series": "exchange with a surface group, as the crystal changes (reaction: Si₃H₈(g) + H* → Si₂H₅* + SiH₄(g); face: (110); cover of the other sites: H)", "what_changes": "the crystal", "here": "Ge, at a surface Ge atom"}, {"series": "exchange with a surface group, as the face changes (reaction: Si₃H₈(g) + H* → Si₂H₅* + SiH₄(g); crystal: Ge; cover of the other sites: H; at a surface Ge atom)", "what_changes": "the face", "here": "(110)"}], "method": {"slab": "The slab has 5 atomic layers, and was built at the bulk's r²SCAN+rVV10 lattice constants. Its lowest layer is held, as is the underside's ending of H. The top's reconstruction and cover were chosen, and weren't tested against others. For this record DFT relaxed all but the 24 held atoms of the slab's 84 (Ge₆₀H₂₄), in a periodic cell of 12.00 by 11.31 Å at 90° (1.36 nm²) that is 30 Å high.", "dft": "Plane-wave PAW DFT in our DFT code, with a cutoff of 510 eV (around which the plane waves fade out), a 2×2 mesh of k-points shifted from Γ by 0.5 and 0.5 of a step, Gaussian smearing of 0.02 eV and a dipole correction. Each gas is one molecule in a box, at the same cutoff. Structures were converged on r²SCAN+rVV10's own forces, to 0.03 eV/Å unless a doubt says otherwise, by our optimiser, in which a learned potential only chooses the next point. Each energy is then a single point with a search for lower electronic states, magnetic ones included. The values in HSE06-D3(BJ), rev-vdW-DF2, RPBE and ωB97M-V are such single points on r²SCAN+rVV10's structures, and not those methods' own minima or saddles. RPBE has no dispersion term, so can put a state that dispersion binds, as it does a large adsorbed molecule, far too high.", "search": "Paths were searched with the potential PET-MAD (PET-MAD-S 1.6, learned from r²SCAN without spin), with D3(BJ) added. From 2 choices of reacting atoms it relaxed 112 poses with the bonds half made, tried to climb from 16 of them to saddles, and drove the bonds from 26 other starts, and found 4 paths, repeats included. The choices were of these sorts: the two bonds swap partners; the molecule's Si atom gives one of its own H atoms to the leaving group, and takes the surface's. One of the lowest paths was then tried in DFT. Each saddle has a negative curvature in DFT, and was followed down on both sides. A lower path, or another reaction altogether, may exist. Any barrier between the gas and the path's start wasn't searched for in DFT.", "clusters": "A value “on a cluster” is the slab's in ωB97M-V, plus the named method's less ωB97M-V's on H18Ge4Si3, which is cut from each structure around the reacting atoms, with H on its 7 cut bonds. A gas is its own cluster. Those runs are our DFT code's, all-electron and scalar-relativistic, with the functionals in x2c-TZVPPall with added diffuse functions, and with no counterpoise correction. CCSD(T) is on restricted Hartree–Fock orbitals, with a frozen core and frozen natural orbitals, in x2c-TZVPPall, and MP2 adds the step to x2c-QZVPPall with diffuse functions, without extrapolating. Whatever the cluster leaves out, such as most of a molecule's binding by dispersion, stays the hybrid's. As a test of the cut, the change from r²SCAN+rVV10 to ωB97M-V in the barrier differs by 0.01 eV between cluster and slab, or 1% of that value.", "zero_point_terms": "They are harmonic, from the vibrations of 18 atoms at and around the reacting bonds, with all the others held. Each is for r²SCAN+rVV10's own states, and needn't suit a method whose value is between others.", "warnings": "The optimiser's points go through the program's interface for dynamics, which can warn of a trajectory's energy whenever the search jumps to an unrelated structure. A real change of electronic state at a given structure shows against its single point, and is then listed as a doubt."}, "known_errors": ["This sort of step hasn't been checked against measurements. Where 17 of our saddles' energies from the gas were set against experiments, mostly for small molecules on silicon and metals, r²SCAN+rVV10 was off by 0.38 eV on average (70% of their mean size), and too low in 16. On the same structures the error was 0.30 eV (55%) in rev-vdW-DF2, 0.28 eV (51%) in RPBE.", "In 94 random steps of this kind, a second search with two to four times the tries found a path more than 0.1 eV lower, or one with no barrier, in 6, where barriers averaged 1.0 eV. Six slower ones hadn't ended, and neither search can find a mechanism that wasn't among its routes.", "On our structures, mostly of non-metals, VASP's single points repeated 133 of r²SCAN+rVV10's barriers to 0.008 eV on average (1% of their mean size), and 159 reaction energies to 0.012 eV (1%). A finer k-mesh moved such values by under 0.01 eV on average (under 1%), and by 0.17 eV at most.", "Energies are electronic ones, extrapolated to no smearing, with no zero-point, thermal or entropy terms and no spin–orbit coupling. They hold for this slab and coverage, and the slab's size wasn't varied for this case."], "reacting_bonds": {"site_and_mechanism": "the molecule's Si atom gives one of its own H atoms to the leaving group, and takes the surface's", "bonds_to_form": ["Si85–Ge8", "Si85–H83", "H94–Si86"], "bonds_to_break": ["Si85–Si86", "Si85–H94", "Ge8–H83"]}, "outcome": "One saddle was found on the path.", "values": [{"quantity": "barrier", "definition": "The energy of the saddle less that of the path's start.", "eV": {"r²SCAN+rVV10": 1.76, "CCSD(T) on a cluster": 1.83, "HSE06-D3(BJ)": 1.68, "rev-vdW-DF2": 1.61, "RPBE": 1.76, "ωB97M-V": 1.7}, "agreement": "The slab's 4 methods with dispersion span 0.15 eV, or 9% of r²SCAN+rVV10's value.", "zero_point_term_to_add_eV": {"r²SCAN+rVV10": -0.03}}, {"quantity": "saddle's energy from the gas", "definition": "The energy of the saddle less that of the reactants apart. It's negative where the saddle lies below the gas's level.", "eV": {"r²SCAN+rVV10": 1.43, "CCSD(T) on a cluster": 1.39, "HSE06-D3(BJ)": 1.17, "rev-vdW-DF2": 1.27, "RPBE": 1.99, "ωB97M-V": 1.27}, "agreement": "The slab's 4 methods with dispersion agree on the sign, and span 0.26 eV, or 18% of r²SCAN+rVV10's value. RPBE, without dispersion, has the same sign as r²SCAN+rVV10.", "zero_point_term_to_add_eV": {"r²SCAN+rVV10": -0.01}}, {"quantity": "reverse barrier", "definition": "The energy of the saddle less that of the path's end.", "eV": {"r²SCAN+rVV10": 2.05, "CCSD(T) on a cluster": 2.17, "HSE06-D3(BJ)": 2.0, "rev-vdW-DF2": 1.9, "RPBE": 1.9, "ωB97M-V": 2.03}, "agreement": "The slab's 4 methods with dispersion span 0.15 eV, or 7% of r²SCAN+rVV10's value.", "zero_point_term_to_add_eV": {"r²SCAN+rVV10": -0.04}}, {"quantity": "largest rise", "definition": "Each method's own largest rise from one state to a later one, between the reactants and the products, among the states that it calculated. In r²SCAN+rVV10 it's from the path's start to the saddle.", "eV": {"r²SCAN+rVV10": 1.76, "CCSD(T) on a cluster": 1.83, "HSE06-D3(BJ)": 1.68, "rev-vdW-DF2": 1.61, "RPBE": 1.99, "ωB97M-V": 1.7}, "agreement": "The slab's 4 methods with dispersion span 0.15 eV, or 9% of r²SCAN+rVV10's value.", "zero_point_term_to_add_eV": {"r²SCAN+rVV10": -0.03}}, {"quantity": "adsorption energy", "definition": "The energy of the path's start less that of the reactants apart. It's negative where the gas binds, before it reacts. Only places near the reacting sites were searched.", "eV": {"r²SCAN+rVV10": -0.33, "CCSD(T) on a cluster": -0.44, "HSE06-D3(BJ)": -0.51, "rev-vdW-DF2": -0.34, "RPBE": 0.23, "ωB97M-V": -0.43}, "agreement": "The slab's 4 methods with dispersion agree on the sign, and span 0.18 eV, or 55% of r²SCAN+rVV10's value. RPBE, without dispersion, has the opposite sign to r²SCAN+rVV10.", "zero_point_term_to_add_eV": {"r²SCAN+rVV10": 0.02}}, {"quantity": "reaction energy", "definition": "The energy of the products apart less that of the reactants apart. It's negative where the step releases energy. The surface after was relaxed from this path's end, and may not be in its lowest form.", "eV": {"r²SCAN+rVV10": -0.44, "CCSD(T) on a cluster": -0.55, "HSE06-D3(BJ)": -0.58, "rev-vdW-DF2": -0.46, "RPBE": -0.03, "ωB97M-V": -0.54}, "agreement": "The slab's 4 methods with dispersion agree on the sign, and span 0.14 eV, or 32% of r²SCAN+rVV10's value.", "zero_point_term_to_add_eV": {"r²SCAN+rVV10": 0.0}}, {"quantity": "reaction energy before anything leaves", "definition": "The energy of the path's end less that of the reactants apart.", "eV": {"r²SCAN+rVV10": -0.62, "CCSD(T) on a cluster": -0.78, "HSE06-D3(BJ)": -0.83, "rev-vdW-DF2": -0.63, "RPBE": 0.08, "ωB97M-V": -0.76}, "agreement": "The slab's 4 methods with dispersion agree on the sign, and span 0.21 eV, or 34% of r²SCAN+rVV10's value. RPBE, without dispersion, has the opposite sign to r²SCAN+rVV10.", "zero_point_term_to_add_eV": {"r²SCAN+rVV10": 0.03}}, {"quantity": "desorption energy of what leaves", "definition": "The energy of the products apart less that of the path's end. It includes the surface's relaxation afterwards, and no barrier to it was searched for.", "eV": {"r²SCAN+rVV10": 0.17, "CCSD(T) on a cluster": 0.23, "HSE06-D3(BJ)": 0.25, "rev-vdW-DF2": 0.17, "RPBE": -0.11, "ωB97M-V": 0.23}, "agreement": "The slab's 4 methods with dispersion agree on the sign, and span 0.08 eV, or 47% of r²SCAN+rVV10's value. RPBE, without dispersion, has the opposite sign to r²SCAN+rVV10.", "zero_point_term_to_add_eV": {"r²SCAN+rVV10": -0.03}}], "rate_constants": {"about": "log₁₀ of rates in s⁻¹ over one saddle at one site, by harmonic transition-state theory. Each takes its method's energies, and r²SCAN+rVV10's quantum vibrations of the atoms that the zero-point terms cover, with those under 50 cm⁻¹ raised to that. The spread is that of the methods with dispersion. It isn't the whole error, since tunnelling, other paths, anharmonic motion and the other atoms' entropy are left out. None is given where a barrier is too low for the theory, or from a molecule that the method binds by under 3kT. They haven't been checked against measurements, and aren't rates of growth or etching.", "tables": [{"of": "From the gas over the saddle. It's for a free site and an ideal gas at 1 Torr, and holds while adsorbed molecules mostly desorb again. None is given where they would mostly fill the site.", "rates": [{"celsius": 300, "log10_per_second": {"r²SCAN+rVV10": -11.8, "CCSD(T) on a cluster": -11.5, "HSE06-D3(BJ)": -9.6, "rev-vdW-DF2": -10.4, "RPBE": -16.8, "ωB97M-V": -10.5}, "spread_in_decades": 2.2}, {"celsius": 400, "log10_per_second": {"r²SCAN+rVV10": -9.9, "CCSD(T) on a cluster": -9.6, "HSE06-D3(BJ)": -8.0, "rev-vdW-DF2": -8.7, "RPBE": -14.1, "ωB97M-V": -8.7}, "spread_in_decades": 1.9}, {"celsius": 500, "log10_per_second": {"r²SCAN+rVV10": -8.4, "CCSD(T) on a cluster": -8.2, "HSE06-D3(BJ)": -6.7, "rev-vdW-DF2": -7.4, "RPBE": -12.1, "ωB97M-V": -7.4}, "spread_in_decades": 1.7}]}, {"of": "From the path's start over the saddle. The molecule can desorb instead, so this doesn't rank gases by how readily they react.", "rates": [{"celsius": 300, "log10_per_second": {"r²SCAN+rVV10": -3.1, "CCSD(T) on a cluster": -3.7, "HSE06-D3(BJ)": -2.4, "rev-vdW-DF2": -1.8, "RPBE": null, "ωB97M-V": -2.6}, "spread_in_decades": 1.9}, {"celsius": 400, "log10_per_second": {"r²SCAN+rVV10": -0.9, "CCSD(T) on a cluster": -1.4, "HSE06-D3(BJ)": -0.3, "rev-vdW-DF2": 0.3, "RPBE": null, "ωB97M-V": -0.4}, "spread_in_decades": 1.7}, {"celsius": 500, "log10_per_second": {"r²SCAN+rVV10": 0.8, "CCSD(T) on a cluster": 0.4, "HSE06-D3(BJ)": 1.3, "rev-vdW-DF2": 1.8, "RPBE": null, "ωB97M-V": 1.2}, "spread_in_decades": 1.4}]}, {"of": "Backwards from the path's end over the saddle. The molecule can desorb instead, so this doesn't rank gases by how readily they react.", "rates": [{"celsius": 300, "log10_per_second": {"r²SCAN+rVV10": null, "CCSD(T) on a cluster": -7.2, "HSE06-D3(BJ)": -5.7, "rev-vdW-DF2": null, "RPBE": null, "ωB97M-V": -6.0}}, {"celsius": 400, "log10_per_second": {"r²SCAN+rVV10": null, "CCSD(T) on a cluster": -4.5, "HSE06-D3(BJ)": -3.2, "rev-vdW-DF2": null, "RPBE": null, "ωB97M-V": -3.4}}, {"celsius": 500, "log10_per_second": {"r²SCAN+rVV10": null, "CCSD(T) on a cluster": null, "HSE06-D3(BJ)": -1.3, "rev-vdW-DF2": null, "RPBE": null, "ωB97M-V": null}}]}]}, "states": {"about": "All of these are r²SCAN+rVV10's, unless a key names another method. An atom's number is its place in the cell, and a bonded neighbour is any atom within about 1.3 times the sum of the covalent radii, which at a saddle can be a mere contact. Energies count from the surface before the step, with any arriving gas far away. An imaginary wavenumber is from DFT's curvature along a direction that the optimiser's model gave, so its size is a lower limit. Stiff vibrations are the harmonic ones above 1300 cm⁻¹, of the atoms around the reacting bonds alone. Bader's charges are left out where their basins were doubtful, and on a slab with covalent bonds between like atoms, where their signs can mislead. Löwdin's are on another scale, and are too positive by the electrons that their orbitals miss, as their mean shows. A slab's gap and edges are those of the whole thin slab at its k-points, surface states and underside included, so they aren't the material's own. Those points omit Γ, so they can overstate even the slab's gap, and serve only to compare states. Where a molecule has no bound empty level, its LUMO is a state of its box. The dipole is the whole cell's, and is positive where its positive end is on top.", "in_order": [{"state": "the surface before the step", "is": "a minimum", "lengths_Å": {"Ge8–H83": 1.54}, "stiff_vibrations_per_cm": [2039, 2040, 2044], "bonded_neighbours_Å": {"Ge8": "H83 1.54, Ge5 2.43, Ge4 2.43, Ge20 2.44", "H83": "Ge8 1.54"}, "loewdin_charges_e": {"Ge8": 0.09, "H83": -0.02, "mean of all atoms": 0.03}, "gap_eV": {"r²SCAN+rVV10": 2.12, "HSE06-D3(BJ)": 2.48}, "band_edges_from_the_vacuum_eV": {"r²SCAN+rVV10": {"highest_filled": -4.96, "lowest_empty": -2.84}, "HSE06-D3(BJ)": {"highest_filled": -5.13, "lowest_empty": -2.65}}, "dipole_e_Å": 0.01}, {"state": "the arriving gas", "is": "a molecule of Si₃H₈", "lengths_Å": {"H94–Si86": 3.16, "Si85–Si86": 2.34, "Si85–H94": 1.49}, "stiff_vibrations_per_cm": [2191, 2198, 2209, 2213, 2217, 2218, 2220, 2222], "bonded_neighbours_Å": {"Si85": "H95 1.49, H94 1.49, Si86 2.34, Si90 2.34", "Si86": "H87 1.48, H89 1.49, H88 1.49, Si85 2.34", "H94": "Si85 1.49"}, "loewdin_charges_e": {"Si85": 0.24, "Si86": 0.4, "H94": -0.06, "mean of all atoms": 0.05}, "homo_lumo_gap_eV": {"r²SCAN+rVV10": 6.35, "HSE06-D3(BJ)": 6.88}}, {"state": "the path's start", "is": "a minimum", "energy_eV": -0.33, "lengths_Å": {"Si85–Ge8": 4.75, "Si85–H83": 3.48, "H94–Si86": 3.15, "Si85–Si86": 2.34, "Si85–H94": 1.49, "Ge8–H83": 1.54}, "bonded_neighbours_Å": {"Ge8": "H83 1.54, Ge5 2.43, Ge20 2.43, Ge4 2.43", "H83": "Ge8 1.54", "Si85": "H95 1.49, H94 1.49, Si86 2.34, Si90 2.34", "Si86": "H87 1.49, H89 1.49, H88 1.49, Si85 2.34", "H94": "Si85 1.49"}, "loewdin_charges_e": {"Ge8": 0.1, "H83": -0.04, "Si85": 0.23, "Si86": 0.39, "H94": -0.05, "mean of all atoms": 0.03}, "gap_eV": {"r²SCAN+rVV10": 2.12, "HSE06-D3(BJ)": 2.48}, "dipole_e_Å": 0.0}, {"state": "the saddle", "is": "a saddle", "energy_eV": 1.43, "lengths_Å": {"Si85–Ge8": 3.29, "Si85–H83": 2.12, "H94–Si86": 1.57, "Si85–Si86": 2.89, "Si85–H94": 1.76, "Ge8–H83": 1.58}, "angles_deg": {"Si86–Si85–Ge8": 142, "H94–Si85–Ge8": 163, "H83–Ge8–Si85": 32, "Si86–Si85–H83": 135, "H94–Si85–H83": 162, "Ge8–H83–Si85": 125, "Si85–Si86–H94": 32, "Si85–H94–Si86": 120}, "imaginary_wavenumber_per_cm": 69, "bonded_neighbours_Å": {"Ge8": "H83 1.58, Ge5 2.43, Ge4 2.44, Ge20 2.45", "H83": "Ge8 1.58", "Si85": "H95 1.52, H94 1.76, Si90 2.38, Si86 2.89", "Si86": "H89 1.48, H87 1.48, H88 1.48, H94 1.57, Si85 2.89", "H94": "Si86 1.57, Si85 1.76"}, "loewdin_charges_e": {"Ge8": 0.13, "H83": -0.04, "Si85": 0.0, "Si86": 0.65, "H94": -0.07, "mean of all atoms": 0.03}, "gap_eV": {"r²SCAN+rVV10": 2.11, "HSE06-D3(BJ)": 2.47}, "dipole_e_Å": -0.03}, {"state": "the path's end", "is": "a minimum", "energy_eV": -0.62, "lengths_Å": {"Si85–Ge8": 2.39, "Si85–H83": 1.49, "H94–Si86": 1.48, "Si85–Si86": 4.73, "Si85–H94": 3.67, "Ge8–H83": 3.29}, "bonded_neighbours_Å": {"Ge8": "Si85 2.39, Ge4 2.44, Ge5 2.44, Ge20 2.45", "H83": "Si85 1.49", "Si85": "H83 1.49, H95 1.49, Si90 2.34, Ge8 2.39", "Si86": "H94 1.48, H88 1.48, H89 1.48, H87 1.48", "H94": "Si86 1.48"}, "loewdin_charges_e": {"Ge8": -0.02, "H83": -0.07, "Si85": 0.27, "Si86": 0.54, "H94": -0.08, "mean of all atoms": 0.03}, "gap_eV": {"r²SCAN+rVV10": 2.1, "HSE06-D3(BJ)": 2.46}, "dipole_e_Å": 0.01}, {"state": "the surface after the step", "is": "a minimum", "lengths_Å": {"Si85–Ge8": 2.39, "Si85–H83": 1.49, "Ge8–H83": 3.29}, "stiff_vibrations_per_cm": [2032, 2039, 2185, 2205, 2209, 2215, 2220], "bonded_neighbours_Å": {"Ge8": "Si85 2.39, Ge4 2.44, Ge5 2.44, Ge20 2.45", "H83": "Si85 1.49", "Si85": "H83 1.49, H95 1.49, Si90 2.34, Ge8 2.39"}, "loewdin_charges_e": {"Ge8": -0.03, "H83": -0.06, "Si85": 0.27, "mean of all atoms": 0.03}, "gap_eV": {"r²SCAN+rVV10": 2.1, "HSE06-D3(BJ)": 2.46}, "band_edges_from_the_vacuum_eV": {"r²SCAN+rVV10": {"highest_filled": -4.96, "lowest_empty": -2.86}, "HSE06-D3(BJ)": {"highest_filled": -5.13, "lowest_empty": -2.68}}, "dipole_e_Å": 0.01}, {"state": "the leaving gas", "is": "a molecule of SiH₄", "lengths_Å": {"H94–Si86": 1.48}, "stiff_vibrations_per_cm": [2238, 2242, 2243, 2243], "bonded_neighbours_Å": {"Si86": "H88 1.48, H94 1.48, H89 1.48, H87 1.48", "H94": "Si86 1.48"}, "loewdin_charges_e": {"Si86": 0.56, "H94": -0.08, "mean of all atoms": 0.05}, "homo_lumo_gap_eV": {"r²SCAN+rVV10": 8.81, "HSE06-D3(BJ)": 9.02}}]}, "structures": {"about": "Positions in Å of the reacting groups and the atoms that hold them, with the vacuum along +z. The slab is periodic in its plane, so two bonded atoms may be printed a cell apart. The minima and saddles are r²SCAN+rVV10's.", "the path's start": "Ge4 2.00 4.28 15.21; Ge5 6.00 4.26 15.19; Ge8 4.01 5.66 15.19; Ge20 4.00 7.07 13.21; H83 4.05 6.57 16.43; Si85 2.02 7.40 19.13; Si86 0.10 8.73 19.22; H87 -1.13 7.92 19.03; H88 0.02 9.40 20.54; H89 0.13 9.78 18.17; Si90 3.96 8.70 19.19; H91 5.17 7.88 18.90; H92 3.90 9.81 18.20; H93 4.11 9.30 20.54; H94 2.02 6.49 20.30; H95 2.00 6.56 17.90", "the saddle": "Ge4 1.99 4.26 15.22; Ge5 6.02 4.24 15.20; Ge8 4.01 5.62 15.17; Ge20 4.00 7.08 13.22; H83 4.09 6.56 16.44; Si85 3.06 6.22 18.27; Si86 1.10 7.69 19.79; H87 -0.14 7.28 19.10; H88 0.89 7.72 21.26; H89 1.58 9.01 19.34; Si90 4.42 8.10 18.85; H91 5.85 7.79 18.56; H92 4.10 9.40 18.20; H93 4.32 8.32 20.32; H94 2.08 6.47 19.70; H95 2.00 6.99 17.51", "the path's end": "Ge4 2.00 4.24 15.17; Ge5 5.99 4.26 15.19; Ge8 3.99 5.66 15.24; Ge20 4.00 7.08 13.25; H83 4.29 8.08 17.45; Si85 3.77 6.69 17.39; Si86 1.12 10.23 19.07; H87 -0.01 9.82 18.20; H88 0.60 10.94 20.27; H89 2.02 11.14 18.31; Si90 4.85 5.34 18.95; H91 6.31 5.31 18.68; H92 4.63 5.84 20.33; H93 4.32 3.95 18.86; H94 1.88 9.03 19.49; H95 2.31 6.74 17.70"}, "run_times": ["relaxations with the learned potential PET-MAD and D3(BJ) (84 atoms): 24 s on 8 vCPUs (AMD EPYC).", "search for the step's paths with the learned potential PET-MAD and D3(BJ) (95 atoms): 5,887 s on 16 vCPUs (AMD EPYC).", "r²SCAN+rVV10 relaxation in our DFT code, with the learned potential PET-MAD choosing the steps, 5 runs (84 to 95 atoms): 80 to 189 s each on 16 vCPUs (AMD EPYC, Intel Xeon).", "r²SCAN+rVV10 single point in our DFT code, with a search for lower electronic states, 8 runs (84 to 95 atoms): 145 to 440 s each on 16 vCPUs (AMD EPYC, Intel Xeon).", "r²SCAN+rVV10 relaxation of a molecule in our DFT code, with the learned potential PET-MAD choosing the steps, 2 runs (5 to 11 atoms): 22 to 24 s each on 8 vCPUs (AMD EPYC).", "r²SCAN+rVV10 single point of a molecule in our DFT code, with a search for lower electronic states, 2 runs (5 to 11 atoms): 31 to 66 s each on 8 vCPUs (AMD EPYC, Intel Xeon).", "r²SCAN+rVV10 search for saddles and their ends in our DFT code, with the learned potential PET-MAD choosing the steps (95 atoms): 1,351 s on 16 vCPUs (AMD EPYC).", "rev-vdW-DF2 single point of a molecule in our DFT code, with a search for lower electronic states, 2 runs (5 to 11 atoms): 13 to 37 s each on 8 vCPUs (AMD EPYC, Intel Xeon).", "RPBE single point of a molecule in our DFT code, with a search for lower electronic states, 2 runs (5 to 11 atoms): 8 to 11 s each on 8 vCPUs (AMD EPYC).", "HSE06-D3(BJ) single point of a molecule in our DFT code, with a search for lower electronic states, 2 runs (5 to 11 atoms): 20 to 28 s each on 8 vCPUs (AMD EPYC).", "ωB97M-V single point of a molecule in our DFT code, with a search for lower electronic states, 2 runs (5 to 11 atoms): 49 to 118 s each on 8 vCPUs (AMD EPYC, Intel Xeon).", "rev-vdW-DF2 single point in our DFT code, with a search for lower electronic states (84 atoms): 78 s on 16 vCPUs (AMD EPYC).", "RPBE single point in our DFT code, with a search for lower electronic states (84 atoms): 113 s on 16 vCPUs (AMD EPYC).", "HSE06-D3(BJ) single point in our DFT code, with a search for lower electronic states (84 atoms): 20 s on one H200.", "ωB97M-V single point in our DFT code, with a search for lower electronic states (84 atoms): 64 s on one H200.", "rev-vdW-DF2 single points on 4 structures in our DFT code, with a search for lower electronic states (95 atoms): 431 s on 16 vCPUs (AMD EPYC).", "RPBE single points on 4 structures in our DFT code, with a search for lower electronic states (95 atoms): 638 s on 16 vCPUs (AMD EPYC).", "HSE06-D3(BJ) single points on 4 structures in our DFT code, with a search for lower electronic states (95 atoms): 125 s on one H100.", "ωB97M-V single points on 4 structures in our DFT code, with a search for lower electronic states (95 atoms): 302 s on one H100.", "r²SCAN+rVV10 force constants by finite differences in our DFT code, 5 runs (84 to 95 atoms): 544 to 3,771 s each on 16 vCPUs (AMD EPYC, Intel Xeon, Intel Xeon 6975P-C).", "r²SCAN+rVV10 force constants by finite differences in our DFT code, 2 runs (5 to 11 atoms): 191 to 328 s each on 8 vCPUs (AMD EPYC, Intel Xeon).", "single points of a molecule or a capped cluster in HSE06-D3(BJ), ωB97M-V, r²SCAN+rVV10, in a triple-zeta basis, in our DFT code, 7 runs (5 to 25 atoms): 5 to 92 s each on 8 vCPUs (AMD EPYC, Intel Xeon).", "CCSD(T) of a molecule or a capped cluster in a triple-zeta basis, with MP2 in a quadruple-zeta one, in our DFT code, 2 runs (14 to 20 atoms): 37 to 116 s each on 16 vCPUs (AMD EPYC).", "CCSD(T) of a molecule or a capped cluster in a triple-zeta basis, with MP2 in a quadruple-zeta one, in our DFT code, 2 runs (5 to 11 atoms): 13 to 20 s each on 8 vCPUs (AMD EPYC, Intel Xeon).", "CCSD(T) of a molecule or a capped cluster in a triple-zeta basis, with MP2 in a quadruple-zeta one, in our DFT code, 3 runs (25 atoms): 129 to 252 s each on 32 vCPUs (AMD EPYC, Intel Xeon)."]}